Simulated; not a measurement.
{"material": "Ge/Si₀.₅Ge₀.₅ on Si₀.₂₅Ge₀.₇₅(001)", "family": "junctions of silicon, germanium and tin", "design": {"substrate": "Si0.25Ge0.75", "face": "001", "first": "Ge", "second": "Si0.5Ge0.5"}, "junction": "Ge/Si₀.₅Ge₀.₅ on Si₀.₂₅Ge₀.₇₅(001)", "substrate": "Si0.25Ge0.75", "face": "001", "method": "VASP. Each layer is strained to the substrate's lattice and relaxed in r²SCAN+rVV10. Its band edges are HSE06's, plus the shift that spin–orbit coupling gives the valence edge in r²SCAN. A superlattice of the two, relaxed in r²SCAN, lines them up. An alloy's conduction edge is the centre of its lowest unfolded valley. Its valence edge comes from the centre of its cell's three top levels, split again by the standard three-band formula, with its parents' calculated splitting under this strain and the cell's own strength of spin–orbit coupling.", "check_against_measurements": {"summary": "Against 19 measured junctions on (001), the barrier for holes missed by 0.10 eV on average, which passed narrowly. Most were measured by only one laboratory each, 17 have pure silicon as one side, and only three differ in tin, by up to 10%. The four barriers for electrons all join silicon to alloys with at most 35% germanium, so those in germanium-rich or tin alloys are unchecked, as are junctions of germanium with its tin alloys, the (110) face and the gaps.", "properties": {"barrier for holes": {"bar": "met", "least_change_taken_as_resolved": "0.2 eV"}, "barrier for electrons": {"bar": "missed, with only four measured junctions against the six needed, though those were 0.05 eV off on average", "least_change_taken_as_resolved": "0.2 eV"}}}, "limits": "The atoms are at rest and the interfaces abrupt. Each layer is taken as coherent and uniform, whether or not it could be grown so. This method's gaps are mostly too small, by up to about 0.3 eV in cubic III–V compounds, 0.5 in cubic II–VI ones and 0.9 in ZnO, so it can close a narrow gap that is really open. Against the centre of the top levels in cells of 256 atoms, in r²SCAN without spin–orbit coupling, an alloy's valence edge was mostly within 0.04 eV, but up to 0.12 too low in alloys of very unlike anions, whose highest, partly localised level lay up to 0.18 above it. The small cell also mixes the valleys, so the conduction edge can lie 0.3 eV above the cell's lowest level, and is then uncertain by about 0.1.", "definition": "A barrier is the step in energy that a carrier meets in passing from the first layer into the second, as the mean of the superlattice's two interfaces. For electrons it is the second layer's conduction edge less the first's, and for holes the first layer's valence edge less the second's.", "barriers_eV": {"HSE06": {"electrons": -0.293, "holes": 0.348}, "HSE06 with spin–orbit coupling": {"electrons": -0.293, "holes": 0.415}}, "alignment_as_calculated": "of type II, with electrons in the second layer and holes in the first, whose edges lie 0.41 eV apart", "first_layer": {"material": "Ge", "cell": "four atoms", "unstrained_a_by_Vegards_law_A": 5.65, "mean_strain_in_plane_percent": -0.96, "strain_along_growth_axis_percent": 0.76, "mean_tensile_stress_in_plane_GPa": -1.5, "mean_bond_lengths_A": {"Ge–Ge": 2.437}, "band_gap_eV": {"HSE06": 0.8, "HSE06 with spin–orbit coupling": 0.704}, "HSE06_valleys_above_conduction_edge_eV": {"L": [0.0, 0.0, 0.0, 0.0], "Δ": [0.13, 0.13, 0.3], "Γ": [0.17], "X": [0.34, 0.34, 0.48]}, "r2SCAN_splitting_of_top_two_valence_bands_eV": 0.078, "structure_before_relaxing": {"cell_A": [[3.957, 0.0, 0.0], [0.0, 3.957, 0.0], [0.0, 0.0, 5.701]], "symbols": ["Ge", "Ge", "Ge", "Ge"], "positions_A": [[0.0, 0.0, 0.713], [1.978, 0.0, 2.138], [1.978, 1.978, 3.563], [0.0, 1.978, 4.989]]}, "structure_after_relaxing": {"cell_A": [[3.957, 0.0, 0.0], [0.0, 3.957, 0.0], [0.0, 0.0, 5.693]], "symbols": ["Ge", "Ge", "Ge", "Ge"], "positions_A": [[0.0, -0.0, 0.712], [1.978, 0.0, 2.135], [1.978, 1.978, 3.558], [-0.0, 1.978, 4.981]]}}, "second_layer": {"material": "Si0.5Ge0.5", "cell": "one special quasirandom structure of 32 atoms", "unstrained_a_by_Vegards_law_A": 5.541, "mean_strain_in_plane_percent": 0.99, "strain_along_growth_axis_percent": -0.98, "mean_tensile_stress_in_plane_GPa": 1.8, "mean_bond_lengths_A": {"Ge–Ge": 2.449, "Si–Ge": 2.407, "Si–Si": 2.369}, "band_gap_eV": {"HSE06": 0.855, "HSE06 with spin–orbit coupling": 0.826}, "HSE06_valleys_above_conduction_edge_eV": {"Δ": [0.21, 0.21, 0.0], "X": [0.35, 0.35, 0.14], "L": [0.48, 0.48, 0.48, 0.48], "Γ": [1.44]}, "splitting_of_top_two_valence_bands_from_its_parents_under_this_strain_eV": 0.101, "small_cells_own_highest_level_above_the_valence_edge_eV": -0.004, "structure_before_relaxing": {"cell_A": [[7.914, 0.0, 0.0], [0.0, 7.914, 0.0], [0.0, 0.0, 10.98]], "symbols": ["Ge", "Si", "Ge", "Ge", "Ge", "Ge", "Si", "Ge", "Si", "Si", "Si", "Ge", "Si", "Ge", "Ge", "Ge", "Ge", "Si", "Si", "Si", "Ge", "Ge", "Ge", "Si", "Si", "Si", "Ge", "Si", "Si", "Ge", "Si", "Si"], "positions_A": [[0.0, 0.0, 0.686], [1.978, 0.0, 2.059], [1.978, 1.978, 3.431], [0.0, 1.978, 4.804], [0.0, 0.0, 6.176], [1.978, 0.0, 7.548], [1.978, 1.978, 8.921], [0.0, 1.978, 10.293], [0.0, 3.957, 0.686], [1.978, 3.957, 2.059], [1.978, 5.935, 3.431], [0.0, 5.935, 4.804], [0.0, 3.957, 6.176], [1.978, 3.957, 7.548], [1.978, 5.935, 8.921], [0.0, 5.935, 10.293], [3.957, 0.0, 0.686], [5.935, 0.0, 2.059], [5.935, 1.978, 3.431], [3.957, 1.978, 4.804], [3.957, 0.0, 6.176], [5.935, 0.0, 7.548], [5.935, 1.978, 8.921], [3.957, 1.978, 10.293], [3.957, 3.957, 0.686], [5.935, 3.957, 2.059], [5.935, 5.935, 3.431], [3.957, 5.935, 4.804], [3.957, 3.957, 6.176], [5.935, 3.957, 7.548], [5.935, 5.935, 8.921], [3.957, 5.935, 10.293]]}, "structure_after_relaxing": {"cell_A": [[7.914, 0.0, 0.0], [0.0, 7.914, 0.0], [0.0, 0.0, 10.974]], "symbols": ["Ge", "Si", "Ge", "Ge", "Ge", "Ge", "Si", "Ge", "Si", "Si", "Si", "Ge", "Si", "Ge", "Ge", "Ge", "Ge", "Si", "Si", "Si", "Ge", "Ge", "Ge", "Si", "Si", "Si", "Ge", "Si", "Si", "Ge", "Si", "Si"], "positions_A": [[0.0, 0.0, 0.743], [1.995, -0.028, 2.084], [2.008, 1.993, 3.402], [-0.031, 2.008, 4.78], [0.0, -0.0, 6.177], [1.996, 0.03, 7.574], [2.009, 1.996, 8.943], [0.031, 2.009, 10.312], [0.0, 3.957, 0.738], [1.992, 3.985, 2.031], [2.009, 5.921, 3.402], [0.031, 5.905, 4.78], [0.0, 3.957, 6.172], [1.993, 3.926, 7.515], [2.008, 5.919, 8.943], [-0.031, 5.905, 10.312], [3.957, 0.0, 0.685], [5.919, 0.028, 2.084], [5.905, 1.993, 3.402], [3.985, 2.008, 4.777], [3.957, 0.0, 6.118], [5.918, -0.03, 7.574], [5.906, 1.995, 8.943], [3.929, 2.009, 10.31], [3.957, 3.957, 0.685], [5.922, 3.929, 2.031], [5.906, 5.921, 3.402], [3.929, 5.906, 4.777], [3.957, 3.957, 6.118], [5.921, 3.988, 7.515], [5.905, 5.918, 8.943], [3.985, 5.905, 10.31]]}}, "superlattice_before_relaxing": {"cell_A": [[7.914, 0.0, 0.0], [0.0, 7.914, 0.0], [0.0, 0.0, 33.539]], "symbols": ["Ge", "Ge", "Ge", "Ge", "Ge", "Ge", "Ge", "Ge", "Ge", "Ge", "Ge", "Ge", "Ge", "Ge", "Ge", "Ge", "Ge", "Ge", "Ge", "Ge", "Ge", "Ge", "Ge", "Ge", "Ge", "Ge", "Ge", "Ge", "Ge", "Ge", "Ge", "Ge", "Ge", "Ge", "Ge", "Ge", "Ge", "Ge", "Ge", "Ge", "Ge", "Ge", "Ge", "Ge", "Ge", "Ge", "Ge", "Ge", "Ge", "Si", "Ge", "Ge", "Ge", "Ge", "Si", "Ge", "Si", "Si", "Si", "Ge", "Si", "Ge", "Ge", "Ge", "Ge", "Si", "Si", "Si", "Ge", "Ge", "Ge", "Si", "Si", "Si", "Ge", "Si", "Si", "Ge", "Si", "Si", "Ge", "Si", "Ge", "Ge", "Si", "Si", "Si", "Ge", "Ge", "Si", "Si", "Si", "Si", "Si", "Ge", "Si"], "positions_A": [[0.0, 0.0, 0.712], [1.978, 0.0, 2.135], [1.978, 1.978, 3.558], [0.0, 1.978, 4.981], [0.0, 0.0, 6.404], [1.978, 0.0, 7.828], [1.978, 1.978, 9.251], [0.0, 1.978, 10.674], [0.0, 0.0, 12.097], [1.978, 0.0, 13.52], [1.978, 1.978, 14.944], [0.0, 1.978, 16.367], [0.0, 3.957, 0.712], [1.978, 3.957, 2.135], [1.978, 5.935, 3.558], [0.0, 5.935, 4.981], [0.0, 3.957, 6.404], [1.978, 3.957, 7.828], [1.978, 5.935, 9.251], [0.0, 5.935, 10.674], [0.0, 3.957, 12.097], [1.978, 3.957, 13.52], [1.978, 5.935, 14.944], [0.0, 5.935, 16.367], [3.957, 0.0, 0.712], [5.935, 0.0, 2.135], [5.935, 1.978, 3.558], [3.957, 1.978, 4.981], [3.957, 0.0, 6.404], [5.935, 0.0, 7.828], [5.935, 1.978, 9.251], [3.957, 1.978, 10.674], [3.957, 0.0, 12.097], [5.935, 0.0, 13.52], [5.935, 1.978, 14.944], [3.957, 1.978, 16.367], [3.957, 3.957, 0.712], [5.935, 3.957, 2.135], [5.935, 5.935, 3.558], [3.957, 5.935, 4.981], [3.957, 3.957, 6.404], [5.935, 3.957, 7.828], [5.935, 5.935, 9.251], [3.957, 5.935, 10.674], [3.957, 3.957, 12.097], [5.935, 3.957, 13.52], [5.935, 5.935, 14.944], [3.957, 5.935, 16.367], [0.0, 0.0, 17.822], [1.995, 7.886, 19.162], [2.008, 1.993, 20.481], [7.883, 2.008, 21.858], [0.0, 0.0, 23.255], [1.996, 0.03, 24.653], [2.009, 1.996, 26.021], [0.031, 2.009, 27.39], [0.0, 3.957, 17.816], [1.992, 3.985, 19.11], [2.009, 5.921, 20.481], [0.031, 5.905, 21.858], [0.0, 3.957, 23.25], [1.993, 3.926, 24.593], [2.008, 5.919, 26.021], [7.883, 5.905, 27.39], [3.957, 0.0, 17.764], [5.919, 0.028, 19.162], [5.905, 1.993, 20.481], [3.985, 2.008, 21.855], [3.957, 0.0, 23.196], [5.918, 7.884, 24.653], [5.906, 1.995, 26.021], [3.929, 2.009, 27.389], [3.957, 3.957, 17.764], [5.922, 3.929, 19.11], [5.906, 5.921, 20.481], [3.929, 5.906, 21.855], [3.957, 3.957, 23.197], [5.921, 3.988, 24.593], [5.905, 5.918, 26.021], [3.985, 5.905, 27.389], [0.0, 0.0, 28.795], [1.995, 7.886, 30.136], [2.008, 1.993, 31.455], [7.883, 2.008, 32.832], [0.0, 3.957, 28.79], [1.992, 3.985, 30.084], [2.009, 5.921, 31.454], [0.031, 5.905, 32.832], [3.957, 0.0, 28.737], [5.919, 0.028, 30.136], [5.905, 1.993, 31.454], [3.985, 2.008, 32.829], [3.957, 3.957, 28.738], [5.922, 3.929, 30.084], [5.906, 5.921, 31.455], [3.929, 5.906, 32.829]]}, "superlattice_after_relaxing": {"cell_A": [[7.914, 0.0, 0.0], [0.0, 7.914, 0.0], [0.0, 0.0, 33.539]], "symbols": ["Ge", "Ge", "Ge", "Ge", "Ge", "Ge", "Ge", "Ge", "Ge", "Ge", "Ge", "Ge", "Ge", "Ge", "Ge", "Ge", "Ge", "Ge", "Ge", "Ge", "Ge", "Ge", "Ge", "Ge", "Ge", "Ge", "Ge", "Ge", "Ge", "Ge", "Ge", "Ge", "Ge", "Ge", "Ge", "Ge", "Ge", "Ge", "Ge", "Ge", "Ge", "Ge", "Ge", "Ge", "Ge", "Ge", "Ge", "Ge", "Ge", "Si", "Ge", "Ge", "Ge", "Ge", "Si", "Ge", "Si", "Si", "Si", "Ge", "Si", "Ge", "Ge", "Ge", "Ge", "Si", "Si", "Si", "Ge", "Ge", "Ge", "Si", "Si", "Si", "Ge", "Si", "Si", "Ge", "Si", "Si", "Ge", "Si", "Ge", "Ge", "Si", "Si", "Si", "Ge", "Ge", "Si", "Si", "Si", "Si", "Si", "Ge", "Si"], "positions_A": [[0.0, 0.0, 0.707], [1.989, 0.006, 2.116], [1.985, 1.977, 3.552], [-0.003, 1.978, 4.966], [-0.0, 0.0, 6.396], [1.977, 0.001, 7.825], [1.978, 1.977, 9.253], [0.0, 1.976, 10.679], [-0.0, 0.0, 12.111], [1.976, -0.003, 13.541], [1.975, 1.986, 14.953], [0.006, 2.004, 16.393], [0.0, 3.957, 0.718], [1.989, 3.95, 2.124], [1.985, 5.937, 3.54], [0.003, 5.936, 4.966], [-0.0, 3.957, 6.396], [1.977, 3.956, 7.827], [1.978, 5.937, 9.253], [-0.001, 5.938, 10.679], [-0.0, 3.957, 12.099], [1.976, 3.959, 13.525], [1.975, 5.928, 14.964], [-0.006, 5.91, 16.393], [3.957, 0.0, 0.664], [5.925, -0.006, 2.116], [5.929, 1.977, 3.54], [3.96, 1.978, 4.979], [3.957, 0.0, 6.403], [5.937, -0.001, 7.825], [5.936, 1.977, 9.253], [3.956, 1.976, 10.68], [3.957, 0.0, 12.114], [5.938, 0.003, 13.541], [5.938, 1.986, 14.964], [3.951, 2.004, 16.38], [3.957, 3.957, 0.675], [5.925, 3.964, 2.124], [5.929, 5.937, 3.552], [3.954, 5.936, 4.979], [3.957, 3.957, 6.403], [5.937, 3.958, 7.827], [5.936, 5.937, 9.253], [3.957, 5.938, 10.68], [3.957, 3.957, 12.103], [5.938, 3.955, 13.525], [5.939, 5.928, 14.953], [3.963, 5.91, 16.38], [-0.0, -0.0, 17.806], [1.987, 7.891, 19.162], [2.004, 1.995, 20.481], [7.881, 2.01, 21.86], [-0.0, -0.0, 23.256], [1.997, 0.031, 24.653], [2.01, 1.997, 26.023], [0.032, 2.012, 27.394], [-0.0, 3.957, 17.789], [1.986, 3.98, 19.1], [2.004, 5.919, 20.472], [0.033, 5.903, 21.86], [-0.0, 3.957, 23.252], [1.995, 3.925, 24.592], [2.009, 5.917, 26.023], [7.882, 5.902, 27.394], [3.957, -0.0, 17.787], [5.927, 0.023, 19.162], [5.91, 1.995, 20.472], [3.987, 2.01, 21.846], [3.957, -0.0, 23.19], [5.917, 7.883, 24.653], [5.905, 1.997, 26.023], [3.928, 2.012, 27.39], [3.957, 3.957, 17.772], [5.928, 3.934, 19.1], [5.91, 5.919, 20.481], [3.927, 5.904, 21.846], [3.957, 3.957, 23.191], [5.919, 3.989, 24.592], [5.904, 5.916, 26.023], [3.985, 5.902, 27.39], [0.0, -0.0, 28.795], [1.998, 7.884, 30.132], [2.012, 1.986, 31.454], [7.888, 1.984, 32.827], [0.0, 3.957, 28.801], [1.995, 3.988, 30.095], [2.013, 5.928, 31.464], [0.026, 5.93, 32.827], [3.957, -0.0, 28.733], [5.916, 0.03, 30.132], [5.901, 1.986, 31.464], [3.98, 1.984, 32.838], [3.957, 3.957, 28.744], [5.919, 3.926, 30.095], [5.902, 5.928, 31.454], [3.934, 5.93, 32.838]]}, "run_times": ["r²SCAN+rVV10 relaxation of a strained layer in VASP, 2 runs (4 to 32 atoms): 183 to 1,586 s each on 16 vCPUs (AMD EPYC, Intel Xeon).", "r²SCAN and HSE06 levels of a strained layer in VASP, 2 runs (4 to 32 atoms): 183 to 1,222 s each on 16 vCPUs (Intel Xeon).", "r²SCAN levels of a strained layer, without and with spin–orbit coupling, in VASP, 2 runs (4 to 32 atoms): 90 to 539 s each on 16 vCPUs (AMD EPYC).", "r²SCAN relaxation of the superlattice in VASP (96 atoms): 915 s on 60 vCPUs (AMD EPYC)."]}